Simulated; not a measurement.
{"formula": "Fe2Co3Zn", "space_group": "Cmmm", "property": "plasma frequency and Fermi velocity", "method": {"name": "r²SCAN", "program": "The DFT code and BoltzTraP2 26.3.1", "known_error": "In our tests on 28 metals, its plasma frequencies missed the measured ones by 13% in the median and were mostly too high, most of all in the magnets Fe and FeSn, at 1.7 and 2.6 times the measured."}, "notes": ["BoltzTraP2 interpolated the bands from 1210 irreducible k-points. The sums over the Fermi surface are at 300 K, without spin–orbit coupling. The plasma frequency is Drude's, unscreened. All electrons are taken to have one mean free path λ, which isn't calculated. Correlations that make electrons heavier are left out.", "These are the figures of the magnetic order that is given, and can change much with that order.", "The remaining notes are on the crystal's structure and ground state.", "r²SCAN puts the magnetic metals Cr, Fe and Co too low in energy beside many of their compounds, so one that has been made can seem unstable, most of all where that element is among its competing phases.", "r²SCAN can give a metal moments that are too large, or that the real one lacks, and can choose the wrong order."], "values": {"plasma_frequency_eV": 6.06, "rms_fermi_velocity_1e5_m_per_s": 6.25, "resistivity_times_mean_free_path_1e-16_ohm_m2": 12.2, "lowest_plasma_frequency_eV": 5.95, "highest_plasma_frequency_eV": 6.2, "resistivity_times_mean_free_path_along_best_axis_1e-16_ohm_m2": 11.4, "resistivity_times_mean_free_path_along_worst_axis_1e-16_ohm_m2": 13.3, "spin_polarisation_of_current_percent": 95}, "structure": {"cell": {"a": 4.039, "b": 12.027, "c": 2.848}, "sites": [["Fe", "4i", 0, 0.3339, 0], ["Co", "2c", 0.5, 0, 0.5], ["Co", "4j", 0, 0.1707, 0.5], ["Zn", "2a", 0, 0, 0]], "relaxed_in": "r²SCAN", "starting_structure": "a calculated one from the Alexandria database"}, "ground_state": {"method": "r²SCAN", "program": "dft", "energy_above_hull_meV_per_atom": 54, "magnetic_order": "ferromagnetic"}, "notes_on_the_results": {"notes": ["The plasma frequency is 6.20 eV along a, 6.02 along c and 5.95 along b, with a root mean square of 6.06.", "The resistivity times λ is 11.4 × 10⁻¹⁶ Ω m² along a, 12.2 along c and 13.3 along b, with a harmonic mean of 12.2.", "The mean plasma frequency is 5.97 eV for the majority spin and 1.00 eV for the minority spin, which add in squares. In these sums the two spins have 0.14 and 0.27 states per eV and atom, with root-mean-square velocities of 10.5 and 1.28 × 10⁵ m/s. With one relaxation time, the current's spin polarisation is 95%, in favour of the majority spin."]}, "run_times": {"this_property": ["r²SCAN single point with band energies, 6 runs (6 atoms, 1,152 k-points, spin-polarised): from 16 s to 19 s (both of those: bands at 320 k-points) on 16 vCPUs (AMD EPYC), summing to 1.7 min.", "BoltzTraP2, band interpolation and Boltzmann transport, 3 runs (6 atoms): from 29 s (10 bands, 190 irreducible k-points) to 46 s (11 bands, 1,210 irreducible k-points) on 4 vCPUs (AMD EPYC), summing to 1.8 min.", "Together these used 35 vCPU-minutes."]}}